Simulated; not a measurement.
{"formula": "Na2BaNiH8", "space_group": "P-3m1", "property": "refractive index and optical absorption", "method": {"name": "r²SCAN by independent particles, moved to HSE06's gap, without excitons, local fields, phonons or spin–orbit coupling", "program": "dft", "known_error": "In our tests on 54 crystals with direct gaps over 1.2 eV, it missed the refractive index measured below the gap by 3% on average, while Abbe numbers were about a quarter too high, and absorption near the edge was often only half the measured."}, "notes": ["The onsets share the error of HSE06's gap. In our tests on eight compounds of Cr, Fe, Co or Ni without moments, HSE06's gap was always wider than the measured one, by 0.5 to 2.3 eV, about as much as it lay above plain r²SCAN's."], "structure": {"cell": {"a": 4.835, "c": 7.31}, "sites": [["Na", "2d", "1/3", "2/3", 0.369], ["Ba", "1a", 0, 0, 0], ["Ni", "1b", 0, 0, 0.5], ["H", "2d", "1/3", "2/3", 0.0735], ["H", "6i", 0.1436, 0.8564, 0.62]], "relaxed_in": "r²SCAN", "starting_structure": "a calculated one from the Alexandria database"}, "values": {"refractive_index_at_long_wavelengths": 1.86, "electronic_permittivity": 3.46, "refractive_index_at_589_nm": 1.94, "refractive_index_at_589_nm_by_polarisation": {"across c": 1.94, "along c": 1.96}, "birefringence_at_long_wavelengths": 0.01, "birefringence_at_589_nm": 0.025, "abbe_number": null, "onset_of_direct_absorption_at_1_per_μm_eV": 2.74, "onset_above_band_gap_eV": 1.04, "onset_of_direct_absorption_at_10_per_μm_eV": 4.77, "direct_absorption_at_589_nm_per_μm": 0, "efficiency_of_an_ideal_solar_cell_0.5_μm_thick_by_direct_absorption_percent": 4.3}, "ground_state": {"method": "r²SCAN", "program": "dft", "energy_above_hull_meV_per_atom": 26, "magnetic_order": "none"}, "notes_on_the_results": {"notes": ["Every transition is moved up by 0.81 eV, which makes the least direct gap 2.73 eV, as in HSE06. The band gap in HSE06 is 1.70 eV, and without phonons nothing is absorbed between the two.", "The transition across r²SCAN's least direct gap, at M, is weak: its Kane energy 2|p|²/m is 0.41 eV, as a mean over polarisations (0.04 across c and 1.1 along c). The first transition at that point whose mean Kane energy is 1 eV or more lies 1.90 eV higher.", "Some polarisation reaches 1 per μm at 2.73 eV, and at 3.33 eV all of them do, a spread of 0.61 eV. By axis, it is first reached at 3.33 eV across c and 2.73 eV along c.", "Up to 10 eV, the mean ε₂, smoothed by 0.1 eV, has peaks of 6.5 at 6.4 eV, 3.8 at 7.5 eV and 4.3 at 9.3 eV.", "The mean index rises by 0.0877 from 656 to 486 nm, for an Abbe number of 10.8, which doesn't count, since the crystal absorbs at or near those wavelengths.", "Sunlight (AM1.5G) offers 22.5 mA/cm² above the band gap of 1.70 eV, of which a film 500 nm thick on a mirror, with no reflection at its front, absorbs 3.5 by direct transitions. With only the radiative loss of a perfect absorber with that gap, a film's efficiency would be 4.3%. With so indirect a gap a real film also absorbs with a phonon's help, as silicon does, and could be far more efficient.", "The remaining notes are on the crystal's structure and ground state.", "At its size, the gap in r²SCAN is typically 20 to 40% too narrow, by our tests, and can be under half the real one."]}, "run_times": {"this_property": ["HSE06 single point with band energies (12 atoms, 144 k-points, bands at 1 k-point): 22 s on 16 vCPUs (Intel Xeon).", "r²SCAN single point with independent-particle optics (12 atoms, 288 k-points, 71 bands, k·p interpolation between the k-points): 61 s on 4 vCPUs (Intel Xeon).", "r²SCAN single point with independent-particle optics (12 atoms, 288 k-points, 1 k-point for the optics, 28 empty bands): 19 s on 4 vCPUs (Intel Xeon).", "Together these used 11 vCPU-minutes."]}}